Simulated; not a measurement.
{"formula": "Sr4IrGe", "space_group": "C2/c", "property": "Mössbauer parameters", "of": {"nucleus": "193Ir"}, "method": {"name": "r²SCAN", "program": "our DFT code", "known_error": "In our tests its isomer shifts missed 7 measured ones by 0.12 mm/s on average, of a range of 2.5, but none was in an alloy."}, "notes": ["The parameters are for atoms at rest. They are calculated with harder PAW data than usual. Velocities are for the γ ray of 73 keV. The splitting has the sign of eQVzz, for the ground level's tabulated quadrupole moment Q of +751 mb (Stone, IAEA, INDC(NDS)-0833, 2021).", "The hyperfine field rests on the calculated magnetic order, leaves out its orbital and dipolar parts, which can be as large, and isn't given as a value. It has hardly been tested at this nucleus, and may be several times off.", "The isomer shift is against Ir metal, from the density at the nucleus by a straight line that is fitted to the measured shifts of 7 sites. So few sites make the known error itself unsure, and five of them are complex ions, which we calculated in salts of our own choice. We have compared this nucleus's splitting with measurement in only one oxide, where they agreed.", "Spin–orbit coupling is left out, which can move the gradients at and beside Ir. In our tests it moved some heavy elements' by next to nothing, and Bi's in Bi₂Se₃ by over half.", "The gradients are those of the magnetic state, whose order, uneven filling of the orbitals or slight distortion can give a site a gradient or an asymmetry that the structure's symmetry forbids.", "In our repeats, our DFT code's and VASP's largest splittings of this nucleus differed by over a quarter in 8 of 34 crystals."], "caution": "The crystal's structure or ground state is in some doubt; see the notes after the results.", "values": {"sites": {"Ir": {"isomer_shift_mm_per_s": 1.73, "contact_hyperfine_field_T": null}}}, "structure": {"cell": {"a": 9.747, "b": 14.244, "c": 6.842, "beta": 121.89}, "sites": [["Sr", "8f", 0.1203, 0.1724, 0.0835], ["Sr", "8f", 0.2076, 0.4414, 0.2799], ["Ir", "4e", 0, 0.0013, 0.25], ["Ge", "4e", 0, 0.6366, 0.25]], "relaxed_in": "r²SCAN", "starting_structure": "a guess, made by putting other elements into a known structure and scaling its cell"}, "ground_state": {"method": "r²SCAN", "program": "our DFT code", "energy_above_hull_meV_per_atom": 86, "magnetic_order": "ferromagnetic", "kind_of_order_is_decided_in_this_method": false}, "notes_on_the_results": {"notes": ["At Ir, a coarser mesh of k-points changes the quadrupole splitting by 0.24 mm/s.", "At Ir the calculation gives a contact hyperfine field of +12.3 T, counted as positive along the crystal's net spin moment.", "By Löwdin's projections, Ir's d orbitals hold 8.33 electrons, and dxy + dx²−y² − (dxz + dyz)/2 − dz² is +0.14, with z along the axis of Vzz. These counts move charge from anions to cations, so they compare only between sites with like neighbours, and to about 0.03 electron. A positive imbalance makes Vzz more positive, but uneven p orbitals, which aren't counted, often outweigh it.", "The remaining notes are on the crystal's structure and ground state.", "The magnetic order is undecided, since a rougher run with opposed spins, which are slight within the atomic spheres, ended near or below parallel spins and wasn't followed up. DFT often gives a metal weak moments that the real one lacks, so this one's may not be real."]}, "run_times": {"this_property": ["Our DFT code, r²SCAN single point with electric field gradients, 2 runs (12 atoms, spin-polarised, 800 eV cutoff): 3.5 min (240 k-points) and 6.5 min (480 k-points) on 16 vCPUs (AMD EPYC).", "Our DFT code, r²SCAN single point (12 atoms, 240 k-points, spin-polarised): 1.9 min on 16 vCPUs (AMD EPYC).", "Together these used 3.2 vCPU-hours."]}}